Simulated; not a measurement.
{"material": "amorphous B₀.₅Zr₀.₅O₁.₀₇N₀.₄₆ on 4H-SiC", "family": "amorphous insulators on GaN and silicon carbide", "design": {"channel": "4H-SiC", "host": "Zr", "guest": "B", "share": 0.5, "nitrogen": 0.3}, "what": "one cell of amorphous B₀.₅Zr₀.₅O₁.₀₇N₀.₄₆", "formula": "Zr23B23N21O49", "method": "Quenched from the melt with the learned potential PET-MAD, which also gave the vibrations, and relaxed with its cell in r²SCAN (our DFT code). The gap with vibrations is from one snapshot, so its difference from the gap at rest is noisy. A gap is at Γ. It passes over one filled level for every 20 anions, and up to as many empty ones that are spread over fewer than ten atoms. The optical permittivity is from r²SCAN in VASP.", "check_against_measurements": {"summary": "Barriers for holes were compared with 18 photoemission values from three groups, mostly of simple oxides on GaN. A change of insulator within one group's values was 0.63 eV off, against 1.03 eV for predicting no change, but among the metal oxides alone it was hardly better than predicting no change. Barriers for electrons failed the same check (1.6 eV off, no better than no change), and oxynitrides, the interface's own dipole and the other properties are unchecked.", "properties": {"barrier for holes": {"bar": "missed, with an error in a change of 0.63 eV, where 0.5 was allowed and predicting no change gives 1.03", "least_change_taken_as_resolved": "0.65 eV"}}, "failed": {"barrier for electrons": "an error in a change of 1.63 eV, against a bar of 0.50 and 1.60 for predicting no change"}}, "known_limit": "Against 12 measured cases on GaN and SiC, ten of this method's conduction edges were within about 0.8 eV, as often high as low. MgO's was about 3 eV too low, and that of an oxide of Al and Ti 1.5 eV too high. So a change in the barrier for electrons between insulators was no better than predicting none.", "caveats": ["By our own rule, a cell is partly crystallised if its cations' strongest Bragg peak is over half a perfect crystal's. Glassy ones have 0.15 to 0.4 of it, and some lie between.", "The hybrid's gaps of these glasses can miss those of real films by about 2 eV either way. Silica's is 9.9 eV against a measured 8.9 (Afanas'ev and Stesmans, 2000), and MgO's barriers on GaN are 2.3 eV for holes and 0.1 for electrons, against a measured 1.2 and 2.8 (Supardan and colleagues, 2019)."], "quench_ps": 14.1, "partly_crystallised": false, "density_g_cm3": 4.028, "optical_permittivity_zz": 4.147, "gap_ev": {"r2scan": 3.366, "hse06": 4.271, "dielectric_dependent_pbe0": 4.956, "dielectric_dependent_pbe0_with_vibrations": 4.713}, "cations": {"B": {"anions_around": 2.913, "median_bond_angstrom": 1.397}, "Zr": {"anions_around": 6.348, "median_bond_angstrom": 2.157}}, "largest_force_left_ev_angstrom": 0.058, "structure_from_learned_potential": {"lattice_angstrom": [[11.214, 0.0, 0.0], [0.0, 11.214, 0.0], [0.0, 0.0, 11.214]], "sites_fractional": [["O", 0.3645, 0.3483, 0.9854], ["Zr", 0.1656, 0.5038, 0.5521], ["O", 0.0928, 0.4223, 0.3981], ["B", 0.1325, 0.7667, 0.8937], ["B", 0.9474, 0.7679, 0.9908], ["O", 0.9976, 0.4134, 0.6167], ["Zr", 0.0297, 0.9417, 0.485], ["B", 0.3278, 0.9879, 0.5365], ["B", 0.3819, 0.643, 0.503], ["O", 0.6246, 0.0428, 0.1576], ["O", 0.7249, 0.1256, 0.4842], ["O", 0.4941, 0.261, 0.8006], ["N", 0.6009, 0.6094, 0.6369], ["O", 0.7043, 0.0061, 0.9702], ["Zr", 0.9088, 0.442, 0.4451], ["N", 0.0469, 0.3257, 0.0001], ["O", 0.4195, 0.6171, 0.0519], ["Zr", 0.9537, 0.1277, 0.2802], ["O", 0.7442, 0.5576, 0.1138], ["N", 0.2845, 0.1447, 0.832], ["O", 0.5073, 0.9064, 0.8576], ["Zr", 0.6086, 0.4863, 0.4955], ["O", 0.7435, 0.6816, 0.7807], ["B", 0.943, 0.3463, 0.7016], ["O", 0.4416, 0.5527, 0.4481], ["O", 0.5892, 0.8035, 0.0612], ["B", 0.748, 0.0379, 0.8512], ["B", 0.0086, 0.1228, 0.7055], ["O", 0.0066, 0.6127, 0.4974], ["Zr", 0.5012, 0.4898, 0.9388], ["O", 0.3455, 0.3686, 0.2419], ["B", 0.181, 0.0952, 0.8177], ["Zr", 0.4093, 0.7845, 0.9588], ["O", 0.3846, 0.9134, 0.1001], ["N", 0.5076, 0.3269, 0.5435], ["B", 0.2943, 0.9975, 0.1178], ["O", 0.8809, 0.9804, 0.3522], ["O", 0.747, 0.3351, 0.5219], ["N", 0.1815, 0.7503, 0.145], ["O", 0.9495, 0.1554, 0.0845], ["Zr", 0.6523, 0.2731, 0.7197], ["O", 0.766, 0.1794, 0.2427], ["Zr", 0.7655, 0.63, 0.2851], ["O", 0.0757, 0.0562, 0.7935], ["B", 0.1363, 0.8483, 0.0825], ["O", 0.9776, 0.0746, 0.6045], ["B", 0.1373, 0.5736, 0.8117], ["Zr", 0.2484, 0.7899, 0.6548], ["O", 0.3654, 0.091, 0.4841], ["O", 0.0855, 0.2526, 0.2069], ["N", 0.247, 0.5852, 0.2584], ["N", 0.8416, 0.7173, 0.0024], ["Zr", 0.4566, 0.0738, 0.7898], ["B", 0.0069, 0.6836, 0.396], ["O", 0.2664, 0.9009, 0.4751], ["N", 0.2533, 0.7943, 0.861], ["N", 0.8497, 0.496, 0.9326], ["O", 0.9025, 0.2401, 0.4261], ["N", 0.0519, 0.8304, 0.9817], ["B", 0.6146, 0.0623, 0.0336], ["Zr", 0.5282, 0.1482, 0.4614], ["O", 0.0895, 0.0608, 0.3677], ["O", 0.8722, 0.8407, 0.527], ["N", 0.1492, 0.4619, 0.8653], ["N", 0.7756, 0.5749, 0.4684], ["O", 0.5353, 0.4183, 0.1118], ["Zr", 0.4332, 0.5554, 0.2292], ["O", 0.5662, 0.9848, 0.3737], ["O", 0.8386, 0.4286, 0.2826], ["B", 0.3935, 0.3477, 0.5759], ["Zr", 0.6945, 0.3651, 0.194], ["B", 0.6309, 0.6043, 0.769], ["N", 0.831, 0.3737, 0.7558], ["O", 0.0725, 0.7858, 0.3858], ["O", 0.7369, 0.2997, 0.0391], ["O", 0.5506, 0.671, 0.8608], ["O", 0.7709, 0.9325, 0.795], ["N", 0.1271, 0.5192, 0.0878], ["B", 0.1039, 0.4417, 0.9862], ["Zr", 0.2559, 0.7629, 0.3276], ["B", 0.8146, 0.5848, 0.0157], ["Zr", 0.7299, 0.9295, 0.4413], ["O", 0.1769, 0.9637, 0.1025], ["N", 0.2563, 0.6578, 0.4953], ["O", 0.995, 0.2399, 0.7436], ["Zr", 0.4265, 0.2511, 0.1249], ["O", 0.4366, 0.7319, 0.5728], ["N", 0.6451, 0.8131, 0.5637], ["N", 0.5616, 0.2258, 0.2691], ["O", 0.5228, 0.124, 0.9895], ["O", 0.6115, 0.5136, 0.3073], ["O", 0.0709, 0.6659, 0.8596], ["N", 0.6503, 0.4765, 0.8148], ["B", 0.7921, 0.2269, 0.4761], ["B", 0.0342, 0.244, 0.0939], ["B", 0.6518, 0.1441, 0.2294], ["Zr", 0.8725, 0.2851, 0.9319], ["N", 0.7552, 0.1587, 0.8183], ["O", 0.1874, 0.6037, 0.7033], ["O", 0.3956, 0.4904, 0.8034], ["O", 0.5592, 0.1079, 0.6455], ["N", 0.4355, 0.738, 0.286], ["N", 0.2832, 0.3676, 0.6127], ["O", 0.7015, 0.8006, 0.3021], ["B", 0.7802, 0.4646, 0.8335], ["B", 0.5609, 0.7259, 0.5915], ["O", 0.9415, 0.6479, 0.2999], ["O", 0.347, 0.9643, 0.6573], ["B", 0.1798, 0.6213, 0.1469], ["Zr", 0.2959, 0.3485, 0.8168], ["Zr", 0.7883, 0.7039, 0.6036], ["Zr", 0.5415, 0.8656, 0.2239], ["Zr", 0.1738, 0.4131, 0.2391], ["Zr", 0.6849, 0.8121, 0.9039], ["O", 0.0959, 0.8525, 0.6339], ["O", 0.3215, 0.1104, 0.1481]]}, "structure_after_r2scan": {"lattice_angstrom": [[11.432, 0.0, -0.005], [0.0, 10.957, -0.095], [-0.005, -0.095, 11.273]], "sites_fractional": [["O", 0.3672, 0.3478, 0.9851], ["Zr", 0.1666, 0.4979, 0.5556], ["O", 0.0958, 0.4212, 0.3994], ["B", 0.1295, 0.7688, 0.8953], ["B", 0.9474, 0.7702, 0.9944], ["O", 0.9973, 0.4076, 0.6149], ["Zr", 0.0221, 0.943, 0.4857], ["B", 0.3319, 0.9892, 0.5359], ["B", 0.3826, 0.6404, 0.5031], ["O", 0.6246, 0.0424, 0.1541], ["O", 0.7243, 0.1268, 0.4843], ["O", 0.4958, 0.2619, 0.8], ["N", 0.5991, 0.6116, 0.6363], ["O", 0.7021, 0.0066, 0.9665], ["Zr", 0.9122, 0.4458, 0.4439], ["N", 0.0397, 0.323, 0.9975], ["O", 0.4201, 0.6175, 0.0503], ["Zr", 0.9493, 0.1262, 0.2777], ["O", 0.7514, 0.5561, 0.1148], ["N", 0.2871, 0.1449, 0.8324], ["O", 0.5048, 0.904, 0.8561], ["Zr", 0.6116, 0.489, 0.4905], ["O", 0.741, 0.6772, 0.7818], ["B", 0.9409, 0.3452, 0.7006], ["O", 0.4461, 0.5537, 0.4439], ["O", 0.5884, 0.8027, 0.0608], ["B", 0.7443, 0.0356, 0.8469], ["B", 0.0123, 0.1237, 0.7107], ["O", 0.0112, 0.6133, 0.5051], ["Zr", 0.5032, 0.4858, 0.9369], ["O", 0.3499, 0.3676, 0.2422], ["B", 0.1849, 0.0943, 0.819], ["Zr", 0.4064, 0.7837, 0.9552], ["O", 0.3832, 0.912, 0.0973], ["N", 0.5125, 0.331, 0.5491], ["B", 0.2953, 0.998, 0.1178], ["O", 0.8781, 0.9767, 0.3492], ["O", 0.7465, 0.34, 0.5179], ["N", 0.1784, 0.7517, 0.1503], ["O", 0.9441, 0.1506, 0.0842], ["Zr", 0.6518, 0.2749, 0.7168], ["O", 0.7641, 0.1777, 0.2458], ["Zr", 0.7722, 0.6298, 0.2863], ["O", 0.0804, 0.0569, 0.7949], ["B", 0.1357, 0.8501, 0.086], ["O", 0.9799, 0.0771, 0.6088], ["B", 0.1359, 0.5732, 0.8127], ["Zr", 0.2491, 0.7889, 0.6537], ["O", 0.3698, 0.0939, 0.4845], ["O", 0.0765, 0.2559, 0.2039], ["N", 0.2502, 0.5837, 0.2569], ["N", 0.8427, 0.7193, 0.0027], ["Zr", 0.4578, 0.074, 0.7862], ["B", 0.0116, 0.68, 0.4029], ["O", 0.2742, 0.9001, 0.4724], ["N", 0.2489, 0.7961, 0.8647], ["N", 0.8452, 0.494, 0.929], ["O", 0.9007, 0.2395, 0.4262], ["N", 0.0518, 0.8309, 0.987], ["B", 0.6149, 0.0637, 0.0313], ["Zr", 0.5287, 0.1516, 0.4613], ["O", 0.0826, 0.06, 0.368], ["O", 0.8674, 0.8462, 0.53], ["N", 0.1484, 0.4604, 0.8683], ["N", 0.7774, 0.5798, 0.4708], ["O", 0.5375, 0.4204, 0.1112], ["Zr", 0.4338, 0.557, 0.2275], ["O", 0.5688, 0.9886, 0.3693], ["O", 0.8348, 0.427, 0.286], ["B", 0.3997, 0.351, 0.581], ["Zr", 0.6958, 0.3655, 0.1916], ["B", 0.6292, 0.6008, 0.7667], ["N", 0.8297, 0.3752, 0.7485], ["O", 0.074, 0.7845, 0.3881], ["O", 0.736, 0.2945, 0.0385], ["O", 0.5525, 0.6677, 0.8609], ["O", 0.7667, 0.9261, 0.7924], ["N", 0.1283, 0.5135, 0.0917], ["B", 0.1013, 0.4388, 0.9879], ["Zr", 0.2561, 0.7643, 0.3287], ["B", 0.8163, 0.5844, 0.0154], ["Zr", 0.7282, 0.9311, 0.4384], ["O", 0.1794, 0.9671, 0.103], ["N", 0.2588, 0.6511, 0.497], ["O", 0.9922, 0.2413, 0.7511], ["Zr", 0.4309, 0.2509, 0.1238], ["O", 0.4347, 0.7327, 0.5752], ["N", 0.6399, 0.8167, 0.559], ["N", 0.5638, 0.2297, 0.2685], ["O", 0.5234, 0.1255, 0.9896], ["O", 0.6154, 0.5214, 0.3053], ["O", 0.0678, 0.6673, 0.8566], ["N", 0.6492, 0.4716, 0.8099], ["B", 0.7911, 0.2294, 0.4736], ["B", 0.0261, 0.2425, 0.0918], ["B", 0.6513, 0.1439, 0.2308], ["Zr", 0.8687, 0.2872, 0.929], ["N", 0.7508, 0.1575, 0.8135], ["O", 0.1879, 0.6012, 0.7061], ["O", 0.3939, 0.495, 0.8073], ["O", 0.5586, 0.1051, 0.6418], ["N", 0.4315, 0.7424, 0.2846], ["N", 0.2896, 0.3666, 0.615], ["O", 0.6998, 0.7997, 0.2986], ["B", 0.778, 0.4647, 0.8274], ["B", 0.5573, 0.7291, 0.5914], ["O", 0.9468, 0.6353, 0.3096], ["O", 0.3481, 0.9667, 0.656], ["B", 0.1795, 0.6195, 0.1493], ["Zr", 0.2947, 0.351, 0.8193], ["Zr", 0.7813, 0.7103, 0.6079], ["Zr", 0.5422, 0.8663, 0.222], ["Zr", 0.1796, 0.4078, 0.2435], ["Zr", 0.6826, 0.8088, 0.9065], ["O", 0.1025, 0.8564, 0.6281], ["O", 0.3243, 0.112, 0.1532]]}, "run_times": ["r²SCAN and HSE06 on the channel's crystal in our DFT code (8 atoms): 8 s on 16 vCPUs (Intel Xeon).", "melt, quench and vibrations of the glass with PET-MAD, 6 runs (116 atoms): 2,058 to 3,428 s each on 4 vCPUs (AMD EPYC).", "r²SCAN relaxation of the glass in our DFT code, 6 runs (116 atoms): 168 to 558 s each on 16 vCPUs (AMD EPYC, Intel Xeon).", "levels of the glass in our DFT code, once with HSE06 and twice with dielectric-dependent PBE0, 6 runs (116 atoms): 211 to 579 s each on 16 vCPUs (AMD EPYC, Intel Xeon).", "melt and quench of the insulator on the channel with PET-MAD, 10 runs (289 atoms): 886 to 1,670 s each on 16 vCPUs (AMD EPYC, Intel Xeon).", "r²SCAN relaxation of the stack in our DFT code, 10 runs (385 atoms): 208 to 680 s each on 16 vCPUs (AMD EPYC, Intel Xeon)."]}